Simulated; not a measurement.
{"formula": "SrTaSbO6", "space_group": "P-31c", "property": "dielectric response", "method": {"name": "r²SCAN perturbation theory, at 0 K", "program": "dft", "known_error": "In our tests against measurements, in r²SCAN, electronic permittivities under 5, in transition metals' compounds, were typically 10% off (4 crystals), and static ones under 20 were 4% off (85, mostly measured at room temperature)."}, "notes": ["The indices and the reflectance, at normal incidence, hold well below the gap and above the vibrations, and the polarisability is by Clausius and Mossotti's relation. A single permittivity is a mean over directions, and the single index and the reflectance follow from the mean electronic permittivity. The principal indices are listed lowest first, and the birefringence is their spread.", "Tensors have x along a and y in the plane of a and b, and a Born tensor is that of the atom at its site's listed position, with a row for each direction of the field.", "The listed frequencies are harmonic, at Γ and transverse, with each degenerate set given once. Stability away from Γ wasn't calculated.", "The values leave out spin–orbit coupling.", "The remaining notes are on the crystal's structure and ground state.", "In a wide-gap oxide of Ti, V, Nb, Ta, Mo or W, the gap in r²SCAN is typically 0 to 15% below the measured edge of absorption, by our tests."], "values": {"static_permittivity": 12.3, "electronic_permittivity": 3.56, "ionic_permittivity": 8.79, "refractive_index": 1.89, "principal_refractive_indices": [1.709, 1.97, 1.97], "birefringence": 0.261, "reflectance_below_the_gap": 0.094, "electronic_polarisability_Å3_per_formula_unit": 14.4, "static_permittivity_tensor": [[14.0, 0, 0], [0, 14.0, 0], [0, 0, 8.97]], "electronic_permittivity_tensor": [[3.88, 0, 0], [0, 3.88, 0], [0, 0, 2.92]], "born_charges_e": [{"site": "Sr", "mean": 2.7, "tensor": [[2.49, 0.09, 0], [-0.09, 2.49, 0], [0, 0, 3.12]]}, {"site": "Ta", "mean": 5.68, "tensor": [[6.64, 0, 0], [0, 6.64, 0], [0, 0, 3.77]]}, {"site": "Sb", "mean": 4.42, "tensor": [[5.35, 0, 0], [0, 5.35, 0], [0, 0, 2.57]]}, {"site": "O", "mean": -2.13, "tensor": [[-2.52, -0.79, -0.11], [-0.91, -2.31, -0.61], [0.01, -0.58, -1.58]]}], "infrared_active_frequencies_cm-1": [95, 106, 122, 133, 183, 243, 254, 309, 462, 503, 541, 545, 566, 634], "permittivity_that_each_adds": [0.56, 0.05, 1.31, 0.97, 0.0, 0.02, 1.71, 1.46, 1.88, 0.09, 0.26, 0.45, 0.02, 0.01], "other_optical_frequencies_cm-1": [58, 78, 105, 178, 204, 256, 258, 276, 296, 317, 471, 514, 545, 561, 641, 654, 655, 669, 733, 735], "highest_polar_longitudinal_frequency_cm-1": 703}, "structure": {"cell": {"a": 5.327, "c": 10.643}, "sites": [["Sr", "2b", 0, 0, 0], ["Ta", "2c", "1/3", "2/3", 0.25], ["Sb", "2d", "2/3", "1/3", 0.25], ["O", "12i", -0.0009, 0.3812, 0.1468]], "relaxed_in": "r²SCAN", "starting_structure": "a calculated one from the Alexandria database"}, "ground_state": {"method": "r²SCAN", "program": "dft", "energy_above_hull_meV_per_atom": 54, "magnetic_order": "none"}, "notes_on_the_results": {"notes": ["Of the 8.79 that the ions add to the mean permittivity, 1.88 comes from the vibration at 462 cm⁻¹ (kinetic energy 93% O), 1.71 from that at 254 cm⁻¹ (45% Ta, 36% O and 17% Sb) and 1.46 from that at 309 cm⁻¹ (60% O and 38% Sb). The lowest vibration that adds 0.1 or more is at 95 cm⁻¹ (49% Sb and 42% Ta), and adds 0.56. The polar vibrations' mean frequency, weighted by what each adds and taken over inverse squares, is 183 cm⁻¹.", "The lowest optical vibration's kinetic energy is 47% Ta, 30% Sb and 23% O, and the highest one's 100% O.", "The structure's symmetry forbids piezoelectricity."]}, "run_times": {"this_property": ["r²SCAN DFPT Γ-point phonons, permittivity and Born charges with their ground state (18 atoms, 48 k-points, further k-points of its own for the field's response): 69 s on 16 vCPUs (Intel Xeon)."]}}